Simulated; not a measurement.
{"formula": "Pt3SnSb5", "space_group": "P2/m", "property": "Mössbauer parameters", "of": {"nucleus": "119Sn"}, "method": {"name": "r²SCAN", "program": "dft", "known_error": "In our tests its isomer shifts missed 27 measured ones by 0.12 mm/s on average, and its splittings were typically a quarter off, and too large for tin(II)."}, "notes": ["The parameters are for atoms at rest. Velocities are for the γ ray of 23.87 keV. The splitting has the sign of eQVzz, for the excited level's tabulated quadrupole moment Q of −132 mb (Stone, IAEA, INDC(NDS)-0833, 2021).", "The isomer shift is against CaSnO₃ or SnO₂, from the density at the nucleus by a straight line that is fitted to the measured shifts of 27 sites. How well it ranks similar crystals hasn't been tested.", "Spin–orbit coupling is left out, which can move the gradients at and beside Pt, Sn and Sb. In our tests it moved some heavy elements' by next to nothing, and Bi's in Bi₂Se₃ by over half."], "values": {"sites": {"Sn": {"isomer_shift_mm_per_s": 2.05, "quadrupole_splitting_mm_per_s": 0.8, "Vzz_1e21_V_per_m2": -9.67, "asymmetry": 0.16, "Vzz_axis": "towards a neighbouring Pt"}}}, "structure": {"cell": {"a": 6.569, "b": 4.035, "c": 16.104, "beta": 90.53}, "sites": [["Pt", "1a", 0, 0, 0], ["Pt", "1h", 0.5, 0.5, 0.5], ["Pt", "2m", 0.0033, 0, 0.6653], ["Pt", "2n", 0.5009, 0.5, 0.1648], ["Sn", "2m", 0.3617, 0, 0.2624], ["Sb", "2m", 0.3664, 0, 0.9304], ["Sb", "2m", 0.3716, 0, 0.5967], ["Sb", "2n", 0.1305, 0.5, 0.098], ["Sb", "2n", 0.1318, 0.5, 0.4294], ["Sb", "2n", 0.1352, 0.5, 0.7617]], "relaxed_in": "r²SCAN", "starting_structure": "a guess, made by putting other elements into another crystal's structure, and relaxing or resizing it with learned potentials"}, "ground_state": {"method": "r²SCAN", "program": "dft", "energy_above_hull_meV_per_atom": 0, "magnetic_order": "none"}, "notes_on_the_results": {"notes": ["By Löwdin's projections, Sn's valence shell holds 1.56 s and 2.56 p electrons, of which the p orbital along the axis of Vzz holds 0.93 electrons, and the two across it 0.82 each on average. These counts move charge from anions to cations, so they compare only between sites with like neighbours, and to about 0.03 electron. In our tests an imbalance of under 0.2 electron followed the gradient poorly. In a few test crystals an s electron was worth about +3.6 mm/s of shift, and a p electron −0.4."]}, "run_times": {"this_property": ["r²SCAN single point with electric field gradients, 2 runs (18 atoms): 38 s (216 k-points) and 61 s (432 k-points) on 16 vCPUs (Intel Xeon).", "r²SCAN single point (18 atoms, 216 k-points): 57 s on 16 vCPUs (Intel Xeon).", "Together these used 42 vCPU-minutes."]}}